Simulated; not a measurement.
{"formula": "C8H2Cu2O6", "space_group": "R-3", "property": "surface energy and band edges", "of": {"face": "(1 1 -2 0)", "terminations": ["Cu, with O at 0.38 Å beneath it as cut", "Cu, with O at 0.16 Å beneath it as cut"]}, "method": {"name": "r²SCAN+rVV10 on a slab, with HSE06 for the band edges that are marked so", "program": "dft", "known_error": "Magnets with a gap are untested, and on ten faces of other crystals ionisation energies were on average 0.8 eV too low in r²SCAN and 0.4 eV off in HSE06, and up to 1.7 and 1.1 too low."}, "notes": ["The slab was started in the crystal's magnetic order, and no other was tried at the face.", "The band edges are the crystal's own, and leave out the face's states in the gap, which either side may hold.", "The moments are sizes, for each element's outermost atoms, however deep those lie. Each is within a sphere whose radius is about 0.4 of its atom's shortest bond, so a change in that bond at the face changes the value by that alone.", "The cut breaks 6.5 Cu–O (1.92 to 2.44 Å) bonds per nm², for the two new faces together.", "The slab's two sides differ, so its energy and stress are their means, and any pair of numbers is in the order of the terminations.", "The slab's atoms weren't shaken in DFT, so any distortion that orders the orbitals at the face may have been missed. In our tests with a U on six faces whose ions have a choice of orbitals, shaking lowered two surface energies, by 12 and 23%.", "The slab is bare and stoichiometric. A learned potential (PET-OMat) chose its cut and starting positions, from which r²SCAN+rVV10 relaxed it, with its middle held. A reconstruction may have been missed.", "The remaining notes are on the crystal's structure and ground state.", "r²SCAN binds monovalent Cu in oxides too weakly against divalent Cu and the metal, by about 0.1 eV for each Cu atom in our test against measurement. So it makes Cu₂O unstable against CuO and Cu, though the real one is stable.", "Without a U, the gap in r²SCAN+rVV10 of a compound with moments on an open d shell can be several times too narrow.", "r²SCAN+rVV10 can choose the wrong magnetic order, or give one to a crystal that really has none."], "caution": "Some of these results are doubtful; see the notes after them.", "values": {"mean_surface_energy_J_per_m2": 0.3, "ionisation_energy_eV": [5.75, 5.74], "electron_affinity_eV": [4.75, 4.74], "ionisation_energy_hse06_eV": [6.18, 6.08], "electron_affinity_hse06_eV": [3.69, 3.59], "filled_surface_states_above_valence_top_eV": 0.23, "empty_surface_states_below_conduction_bottom_eV": 0.4, "mean_tensile_surface_stress_averaged_over_directions_N_per_m": -0.1, "outer_atoms_move_out_from_slab_middle_A": [{"Cu": -0.62}, {"Cu": -0.42}], "moment_within_spheres_of_topmost_atoms_μB": [{"Cu": 0.55}, {"Cu": 0.42}], "their_moment_within_spheres_in_the_crystal_μB": [{"Cu": 0.62}, {"Cu": 0.62}]}, "structure": {"cell": {"a": 25.828, "c": 6.216}, "sites": [["Cu", "18f", 0.0155, 0.2952, 0.1542], ["H", "18f", 0.0374, 0.5308, 0.1309], ["C", "18f", 0.0058, 0.4602, 0.3621], ["C", "18f", 0.0088, 0.4192, 0.2029], ["C", "18f", 0.0151, 0.5577, 0.4249], ["C", "18f", 0.0212, 0.5174, 0.2932], ["O", "18f", 0.0226, 0.6372, 0.7735], ["O", "18f", 0.0269, 0.6102, 0.3403], ["O", "18f", 0.0406, 0.4414, 0.0371]], "relaxed_in": "r²SCAN+rVV10", "starting_structure": "a measured one from the Crystallography Open Database", "slab": {"atoms": 216, "thickness_A": 25.8, "surface_cell": {"a": 12.43, "b": 15.48, "gamma": 74.5}}}, "ground_state": {"method": "r²SCAN+rVV10", "program": "dft", "energy_above_hull_meV_per_atom": 236, "magnetic_order": "antiferromagnetic"}, "notes_on_the_results": {"notes": ["Relaxing moves Cu atoms by up to 1.6 Å, so the values are of a face that has rearranged, and may no longer end as it was cut."]}, "run_times": {"this_property": ["The learned potential PET-OMat, first guess at the structure, which DFT may not use (108 atoms): 26 s on 4 vCPUs (AMD EPYC).", "The learned potential PET-OMat, screening and relaxations of candidate slabs, 4 runs: from 9 s (at most 96 atoms) to 6.0 min (at most 200 atoms, 2 faces) on 16 vCPUs (Intel Xeon), summing to 11 min.", "r²SCAN+rVV10 single point, 15 runs (spin-polarised): from 57 s (108 atoms, 2×2×2 k-mesh) to 17 min (216 atoms, 6 k-points, cell with vacuum) on 16 vCPUs, summing to 84 min.", "r²SCAN+rVV10 single point (216 atoms, 20 k-points, spin-polarised, cell with vacuum): 33 min on 32 vCPUs (Intel Xeon).", "r²SCAN+rVV10 relaxation in a fixed cell, 3 runs (108 atoms, 4 k-points, spin-polarised, cell with vacuum): from 7.1 min (8 steps) to 10 min (10 steps) on 16 vCPUs (Intel Xeon), summing to 26 min.", "r²SCAN+rVV10 relaxation in a fixed cell, 3 runs (216 atoms, 4 k-points, spin-polarised, cell with vacuum): from 7.2 min (7 steps) to 13 min (8 steps) on 32 vCPUs (Intel Xeon), summing to 32 min.", "r²SCAN+rVV10 single point with band energies, 4 runs (spin-polarised): from 49 s (108 atoms, 4 k-points, bands at 1 k-point) to 43 min (216 atoms, 6 k-points, bands at 14 k-points, cell with vacuum) on 16 vCPUs, summing to 85 min.", "HSE06 single point (108 atoms, 2 k-points, spin-polarised): 75 s on 32 vCPUs (AMD EPYC).", "HSE06 single point, 3 runs (108 atoms, 4 k-points, spin-polarised, cell with vacuum): 21 to 58 min each on 16 vCPUs (Intel Xeon), summing to 2.0 h.", "Together these used 122 vCPU-hours.", "These runs were for 3 cuts of its faces together."]}}